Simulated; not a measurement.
{"formula": "Y5Zn2Al", "space_group": "I4/mcm", "property": "plasma frequency and Fermi velocity", "method": {"name": "r²SCAN", "program": "The DFT code and BoltzTraP2 26.3.1", "known_error": "In our tests on 28 metals, its plasma frequencies missed the measured ones by 13% in the median and were mostly too high, most of all in the magnets Fe and FeSn, at 1.7 and 2.6 times the measured."}, "notes": ["BoltzTraP2 interpolated the bands from 330 irreducible k-points. The sums over the Fermi surface are at 300 K, without spin–orbit coupling. The plasma frequency is Drude's, unscreened. All electrons are taken to have one mean free path λ, which isn't calculated. Correlations that make electrons heavier are left out.", "These are the figures of the magnetic order that is given, and can change much with that order."], "caution": "The crystal's structure or ground state is in some doubt; see the notes after the results.", "structure": {"cell": {"a": 7.959, "c": 13.122}, "sites": [["Y", "4c", 0, 0, 0], ["Y", "16l", 0.1621, 0.6621, 0.1466], ["Zn", "8h", 0.3722, 0.8722, 0], ["Al", "4a", 0, 0, 0.25]], "relaxed_in": "r²SCAN", "starting_structure": "a calculated one from the Alexandria database"}, "values": {"plasma_frequency_eV": 1.9, "rms_fermi_velocity_1e5_m_per_s": 1.97, "resistivity_times_mean_free_path_1e-16_ohm_m2": 29.1, "lowest_plasma_frequency_eV": 1.82, "highest_plasma_frequency_eV": 2.06, "resistivity_times_mean_free_path_along_best_axis_1e-16_ohm_m2": 24.6, "resistivity_times_mean_free_path_along_worst_axis_1e-16_ohm_m2": 32.1, "spin_polarisation_of_current_percent": -21}, "ground_state": {"method": "r²SCAN", "program": "dft", "energy_above_hull_meV_per_atom": 23, "magnetic_order": "ferromagnetic", "kind_of_order_is_decided_in_this_method": false}, "notes_on_the_results": {"notes": ["The plasma frequency is 1.82 eV in the ab plane and 2.06 along c, with a root mean square of 1.90.", "The resistivity times λ is 32.1 × 10⁻¹⁶ Ω m² in the ab plane and 24.6 along c, with a harmonic mean of 29.1.", "The mean plasma frequency is 1.19 eV for the majority spin and 1.48 eV for the minority spin, which add in squares. In these sums the two spins have 0.46 and 0.47 states per eV and atom, with root-mean-square velocities of 1.76 and 2.16 × 10⁵ m/s. With one relaxation time, the current's spin polarisation is 21%, in favour of the minority spin.", "The remaining notes are on the crystal's structure and ground state.", "The magnetic order is undecided, since a rougher run with opposed spins, which are slight within the atomic spheres, ended near or below parallel spins and wasn't followed up. DFT often gives a metal weak moments that the real one lacks, so this one's may not be real."]}, "run_times": {"this_property": ["r²SCAN single point with band energies, 7 runs (16 atoms, 245 k-points, spin-polarised): from 35 s (bands at 27 k-points) to 1.9 min (bands at 320 k-points) on 16 vCPUs (AMD EPYC), summing to 8.9 min.", "BoltzTraP2, band interpolation and Boltzmann transport, 4 runs (16 atoms): from 6 s (22 bands, 27 irreducible k-points) to 8 s (24 bands, 330 irreducible k-points) on 4 vCPUs (AMD EPYC), summing to 26 s.", "Together these used 2.4 vCPU-hours."]}}